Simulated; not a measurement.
{"formula": "NiNb4C2S4", "space_group": "P2/m", "property": "band gap", "method": {"name": "HSE06, without phonons or spin–orbit coupling", "program": "dft", "known_error": "In our tests HSE06 left no gap in two magnets that are measured to have one of about 1 eV or more."}, "notes": ["The calculation keeps the crystal's symmetry, so it could miss a gap that needs orbitals or charges to order, or atoms to pair.", "The remaining notes are on the crystal's structure and ground state.", "r²SCAN can give a metal moments that are too large, or that the real one lacks, and can choose the wrong order."], "values": {"band_gap_eV": 0.0}, "structure": {"cell": {"a": 5.755, "b": 3.333, "c": 8.654, "beta": 102.84}, "sites": [["Ni", "1a", 0, 0, 0], ["Nb", "2m", 0.1121, 0, 0.3659], ["Nb", "2n", 0.3704, 0.5, 0.6352], ["C", "1f", 0, 0.5, 0.5], ["C", "1g", 0.5, 0, 0.5], ["S", "2m", 0.2791, 0, 0.832], ["S", "2n", 0.2236, 0.5, 0.1677]], "relaxed_in": "r²SCAN", "starting_structure": "a calculated one from the Materials Project"}, "ground_state": {"method": "r²SCAN", "program": "dft", "energy_above_hull_meV_per_atom": 25, "band_gap_eV": 0.0, "magnetic_order": "antiferromagnetic"}, "run_times": {"this_property": ["HSE06 single point with band energies, 2 runs (22 atoms, 70 k-points, bands at 11 k-points, spin-polarised): 87 s to 1.7 min each on 32 vCPUs (AMD EPYC).", "PBEsol+U single point, 6 runs (22 atoms, 15 k-points, spin-polarised): 11 to 57 s each on 4 vCPUs (AMD EPYC), summing to 2.6 min.", "PBEsol+U search for the lowest filling of the orbitals (22 atoms, 15 k-points, spin-polarised, light settings): 3.4 min on 4 vCPUs (AMD EPYC).", "Together these used 2.1 vCPU-hours."]}}